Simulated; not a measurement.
{"series": "A free film of polar orthorhombic (Pca2₁) HfO2 with (010) faces, 6 layers of cations thick, at its crystal's own lattice, with n × (HF taken up) on each face of the cell", "what_changes": "the number n", "about": "These values are gathered from the members' own records, and the series may have further members that aren't given here. A pair of members is compared in the methods that have both. The methods disagree on it if two put it in opposite orders, each by more than any stated margin, and it's otherwise too close to tell if one is within that margin. Signs are counted likewise. A percentage is null where the mean size is within the margin. Agreement between methods doesn't show that they're right.", "quantities": [{"quantity": "the mean surface energy of its two faces, against free HF at 0 K, in J/m²", "methods_and_checks": ["Single points, in VASP unless another code is named, on r²SCAN+rVV10 structures that the learned potential PET-MAD searched, at 0 K with static nuclei. One-shot HSE06 is HSE06's energy and levels on r²SCAN+rVV10's orbitals, without self-consistency. It hasn't been checked against measurements. A search with twice the effort, from another seed, found a lower form, by over 0.02 J/m², in 3 of 34 films with an ending or moved ions that keep their phase. The largest gain was 0.09 J/m², or 8% of their mean surface energy. The records give the forms so found, but a film with no such start may have missed as much."], "members": [{"member": "n = 1", "note": "The bare film that its change counts from is only metastable, 0.44 J/m² over one that has left the phase, in r²SCAN+rVV10.", "r²SCAN+rVV10": 0.749, "r²SCAN": 0.564, "PBEsol": 0.508, "LDA": 0.52, "one-shot HSE06": 0.525, "HSE06": 0.519}, {"member": "n = 2", "note": "It lies on another cut of the crystal than the one that breaks the fewest bonds, on which it ended higher or left its phase. Like films may lie on either cut, and a difference between them can be mainly due to that. The bare film that its change counts from lies on another cut of the crystal, so that change includes rearranging the film from one cut to the other. The bare film that its change counts from is only metastable, 0.44 J/m² over one that has left the phase, in r²SCAN+rVV10.", "r²SCAN+rVV10": -0.944, "r²SCAN": -1.049, "PBEsol": -0.895, "LDA": -1.139, "one-shot HSE06": -0.911, "HSE06": -0.915}], "agreement": {"margin": 0.02, "all methods": {"on_each_member's_sign": {"agree": 2, "disagree": 0}, "on_each_pair's_order": {"agree": 1, "disagree": 0}}, "r²SCAN against r²SCAN+rVV10": {"on_each_member's_sign": {"agree": 2, "disagree": 0}, "on_each_pair's_order": {"agree": 1, "disagree": 0}, "mean_difference": -0.145, "mean_absolute_difference_as_percent_of_the_mean_size": 17.1, "mean_absolute_difference_in_changes_between_members_as_percent_of_their_mean_size": 4.7}, "PBEsol against r²SCAN+rVV10": {"on_each_member's_sign": {"agree": 2, "disagree": 0}, "on_each_pair's_order": {"agree": 1, "disagree": 0}, "mean_difference": -0.096, "mean_absolute_difference_as_percent_of_the_mean_size": 17.1, "mean_absolute_difference_in_changes_between_members_as_percent_of_their_mean_size": 17.1}, "LDA against r²SCAN+rVV10": {"on_each_member's_sign": {"agree": 2, "disagree": 0}, "on_each_pair's_order": {"agree": 1, "disagree": 0}, "mean_difference": -0.212, "mean_absolute_difference_as_percent_of_the_mean_size": 25.0, "mean_absolute_difference_in_changes_between_members_as_percent_of_their_mean_size": 2.0}, "one-shot HSE06 against r²SCAN+rVV10": {"on_each_member's_sign": {"agree": 2, "disagree": 0}, "on_each_pair's_order": {"agree": 1, "disagree": 0}, "mean_difference": -0.0955, "mean_absolute_difference_as_percent_of_the_mean_size": 15.2, "mean_absolute_difference_in_changes_between_members_as_percent_of_their_mean_size": 15.2}, "HSE06 against r²SCAN+rVV10": {"on_each_member's_sign": {"agree": 2, "disagree": 0}, "on_each_pair's_order": {"agree": 1, "disagree": 0}, "mean_difference": -0.101, "mean_absolute_difference_as_percent_of_the_mean_size": 15.3, "mean_absolute_difference_in_changes_between_members_as_percent_of_their_mean_size": 15.3}}}, {"quantity": "the film's energy over the compound's usual crystal, against free HF at 0 K, in meV per cation", "methods_and_checks": ["Single points, in VASP unless another code is named, on r²SCAN+rVV10 structures that the learned potential PET-MAD searched, at 0 K with static nuclei. One-shot HSE06 is HSE06's energy and levels on r²SCAN+rVV10's orbitals, without self-consistency. It hasn't been checked against measurements. A search with twice the effort, from another seed, found a lower form, by over 0.02 J/m², in 3 of 34 films with an ending or moved ions that keep their phase. The largest gain was 0.09 J/m², or 8% of their mean surface energy. The records give the forms so found, but a film with no such start may have missed as much."], "members": [{"member": "n = 1", "note": "The bare film that its change counts from is only metastable, 0.44 J/m² over one that has left the phase, in r²SCAN+rVV10.", "r²SCAN+rVV10": 249.8, "r²SCAN": 216.0, "PBEsol": 199.2, "LDA": 190.9, "one-shot HSE06": 215.7, "HSE06": 214.5}, {"member": "n = 2", "note": "It lies on another cut of the crystal than the one that breaks the fewest bonds, on which it ended higher or left its phase. Like films may lie on either cut, and a difference between them can be mainly due to that. The bare film that its change counts from lies on another cut of the crystal, so that change includes rearranging the film from one cut to the other. The bare film that its change counts from is only metastable, 0.44 J/m² over one that has left the phase, in r²SCAN+rVV10.", "r²SCAN+rVV10": -213.8, "r²SCAN": -225.5, "PBEsol": -185.2, "LDA": -263.4, "one-shot HSE06": -177.5, "HSE06": -178.2}], "agreement": {"margin": 3.0, "all methods": {"on_each_member's_sign": {"agree": 2, "disagree": 0}, "on_each_pair's_order": {"agree": 1, "disagree": 0}}, "r²SCAN against r²SCAN+rVV10": {"on_each_member's_sign": {"agree": 2, "disagree": 0}, "on_each_pair's_order": {"agree": 1, "disagree": 0}, "mean_difference": -22.8, "mean_absolute_difference_as_percent_of_the_mean_size": 9.8, "mean_absolute_difference_in_changes_between_members_as_percent_of_their_mean_size": 4.8}, "PBEsol against r²SCAN+rVV10": {"on_each_member's_sign": {"agree": 2, "disagree": 0}, "on_each_pair's_order": {"agree": 1, "disagree": 0}, "mean_difference": -11.0, "mean_absolute_difference_as_percent_of_the_mean_size": 17.1, "mean_absolute_difference_in_changes_between_members_as_percent_of_their_mean_size": 17.1}, "LDA against r²SCAN+rVV10": {"on_each_member's_sign": {"agree": 2, "disagree": 0}, "on_each_pair's_order": {"agree": 1, "disagree": 0}, "mean_difference": -54.2, "mean_absolute_difference_as_percent_of_the_mean_size": 23.4, "mean_absolute_difference_in_changes_between_members_as_percent_of_their_mean_size": 2.0}, "one-shot HSE06 against r²SCAN+rVV10": {"on_each_member's_sign": {"agree": 2, "disagree": 0}, "on_each_pair's_order": {"agree": 1, "disagree": 0}, "mean_difference": 1.1, "mean_absolute_difference_as_percent_of_the_mean_size": 15.2, "mean_absolute_difference_in_changes_between_members_as_percent_of_their_mean_size": 15.2}, "HSE06 against r²SCAN+rVV10": {"on_each_member's_sign": {"agree": 2, "disagree": 0}, "on_each_pair's_order": {"agree": 1, "disagree": 0}, "mean_difference": 0.15, "mean_absolute_difference_as_percent_of_the_mean_size": 15.3, "mean_absolute_difference_in_changes_between_members_as_percent_of_their_mean_size": 15.3}}}, {"quantity": "the film's gap, in eV", "methods_and_checks": ["Single points, in VASP unless another code is named, on r²SCAN+rVV10 structures that the learned potential PET-MAD searched, at 0 K with static nuclei. One-shot HSE06 is HSE06's energy and levels on r²SCAN+rVV10's orbitals, without self-consistency. The crystals' ionisation energies in HSE06, one-shot or self-consistent, against 9 from photoemission on oxides and GaN: 7% off on average (our mark is 10%), and 3 are too large in size; the changes between them are 71% off (mark 50%), and 24 of 27 go the right way. This missed our marks. A search with twice the effort, from another seed, found a lower form, by over 0.02 J/m², in 3 of 34 films with an ending or moved ions that keep their phase. The largest gain was 0.09 J/m², or 8% of their mean surface energy. The records give the forms so found, but a film with no such start may have missed as much. With hydrogen on the faces, the levels depend on which of several nearly tied arrangements is lowest. In 33 of our first 94 watered films with several forms, those within 0.1 eV of each other differed by over 0.5 eV in the vacuum's step, and by up to 1.9 eV, or 30% of an ionisation energy. One-shot gaps are wider than self-consistent ones by 10% in TiO2, 32% in CeO2, and within 5% of them in our other compounds that had both."], "members": [{"member": "n = 1", "note": "The bare film that its change counts from is only metastable, 0.44 J/m² over one that has left the phase, in r²SCAN+rVV10.", "r²SCAN+rVV10": 4.83, "one-shot HSE06": 6.12, "HSE06": 6.01}, {"member": "n = 2", "note": "It lies on another cut of the crystal than the one that breaks the fewest bonds, on which it ended higher or left its phase. Like films may lie on either cut, and a difference between them can be mainly due to that. The bare film that its change counts from lies on another cut of the crystal, so that change includes rearranging the film from one cut to the other. The bare film that its change counts from is only metastable, 0.44 J/m² over one that has left the phase, in r²SCAN+rVV10.", "r²SCAN+rVV10": 5.05, "one-shot HSE06": 6.32, "HSE06": 6.23}], "agreement": {"margin": 0.05, "all methods": {"on_each_member's_sign": {"agree": 2, "disagree": 0}, "on_each_pair's_order": {"agree": 1, "disagree": 0}}, "one-shot HSE06 against r²SCAN+rVV10": {"on_each_member's_sign": {"agree": 2, "disagree": 0}, "on_each_pair's_order": {"agree": 1, "disagree": 0}, "mean_difference": 1.28, "mean_absolute_difference_as_percent_of_the_mean_size": 25.9, "mean_absolute_difference_in_changes_between_members_as_percent_of_their_mean_size": 9.1}, "HSE06 against r²SCAN+rVV10": {"on_each_member's_sign": {"agree": 2, "disagree": 0}, "on_each_pair's_order": {"agree": 1, "disagree": 0}, "mean_difference": 1.18, "mean_absolute_difference_as_percent_of_the_mean_size": 23.9, "mean_absolute_difference_in_changes_between_members_as_percent_of_their_mean_size": 0.0}}}, {"quantity": "the crystal's ionisation energy through the film's faces, as their mean, in eV", "methods_and_checks": ["Single points, in VASP unless another code is named, on r²SCAN+rVV10 structures that the learned potential PET-MAD searched, at 0 K with static nuclei. One-shot HSE06 is HSE06's energy and levels on r²SCAN+rVV10's orbitals, without self-consistency. The crystals' ionisation energies in HSE06, one-shot or self-consistent, against 9 from photoemission on oxides and GaN: 7% off on average (our mark is 10%), and 3 are too large in size; the changes between them are 71% off (mark 50%), and 24 of 27 go the right way. This missed our marks. A search with twice the effort, from another seed, found a lower form, by over 0.02 J/m², in 3 of 34 films with an ending or moved ions that keep their phase. The largest gain was 0.09 J/m², or 8% of their mean surface energy. The records give the forms so found, but a film with no such start may have missed as much. With hydrogen on the faces, the levels depend on which of several nearly tied arrangements is lowest. In 33 of our first 94 watered films with several forms, those within 0.1 eV of each other differed by over 0.5 eV in the vacuum's step, and by up to 1.9 eV, or 30% of an ionisation energy. One-shot gaps are wider than self-consistent ones by 10% in TiO2, 32% in CeO2, and within 5% of them in our other compounds that had both."], "members": [{"member": "n = 1", "note": "The bare film that its change counts from is only metastable, 0.44 J/m² over one that has left the phase, in r²SCAN+rVV10.", "r²SCAN+rVV10": 8.29, "one-shot HSE06": 9.05, "HSE06": 9.11}, {"member": "n = 2", "note": "It lies on another cut of the crystal than the one that breaks the fewest bonds, on which it ended higher or left its phase. Like films may lie on either cut, and a difference between them can be mainly due to that. The bare film that its change counts from lies on another cut of the crystal, so that change includes rearranging the film from one cut to the other. The bare film that its change counts from is only metastable, 0.44 J/m² over one that has left the phase, in r²SCAN+rVV10.", "r²SCAN+rVV10": 6.79, "one-shot HSE06": 7.55, "HSE06": 7.56}], "agreement": {"margin": 0.05, "all methods": {"on_each_member's_sign": {"agree": 2, "disagree": 0}, "on_each_pair's_order": {"agree": 1, "disagree": 0}}, "one-shot HSE06 against r²SCAN+rVV10": {"on_each_member's_sign": {"agree": 2, "disagree": 0}, "on_each_pair's_order": {"agree": 1, "disagree": 0}, "mean_difference": 0.76, "mean_absolute_difference_as_percent_of_the_mean_size": 10.1, "mean_absolute_difference_in_changes_between_members_as_percent_of_their_mean_size": 0.0}, "HSE06 against r²SCAN+rVV10": {"on_each_member's_sign": {"agree": 2, "disagree": 0}, "on_each_pair's_order": {"agree": 1, "disagree": 0}, "mean_difference": 0.795, "mean_absolute_difference_as_percent_of_the_mean_size": 10.5, "mean_absolute_difference_in_changes_between_members_as_percent_of_their_mean_size": 3.3}}}, {"quantity": "the energy of the change from the bare film, against free HF at 0 K, in eV for each (HF taken up)", "methods_and_checks": ["Single points, in VASP unless another code is named, on r²SCAN+rVV10 structures that the learned potential PET-MAD searched, at 0 K with static nuclei. One-shot HSE06 is HSE06's energy and levels on r²SCAN+rVV10's orbitals, without self-consistency. It hasn't been checked against measurements. A search with twice the effort, from another seed, found a lower form, by over 0.02 J/m², in 3 of 34 films with an ending or moved ions that keep their phase. The largest gain was 0.09 J/m², or 8% of their mean surface energy. The records give the forms so found, but a film with no such start may have missed as much."], "members": [{"member": "n = 1", "note": "The bare film that its change counts from is only metastable, 0.44 J/m² over one that has left the phase, in r²SCAN+rVV10.", "r²SCAN+rVV10": -2.598, "r²SCAN": -2.492, "PBEsol": -2.312, "LDA": -2.647, "one-shot HSE06": -2.314, "HSE06": -2.315}, {"member": "n = 2", "note": "It lies on another cut of the crystal than the one that breaks the fewest bonds, on which it ended higher or left its phase. Like films may lie on either cut, and a difference between them can be mainly due to that. The bare film that its change counts from lies on another cut of the crystal, so that change includes rearranging the film from one cut to the other. The bare film that its change counts from is only metastable, 0.44 J/m² over one that has left the phase, in r²SCAN+rVV10.", "r²SCAN+rVV10": -2.69, "r²SCAN": -2.57, "PBEsol": -2.309, "LDA": -2.686, "one-shot HSE06": -2.337, "HSE06": -2.336}], "agreement": {"margin": 0.03, "all methods": {"on_each_member's_sign": {"agree": 2, "disagree": 0}, "on_each_pair's_order": {"agree": 0, "disagree": 0, "too_close_to_tell": 1}}, "r²SCAN against r²SCAN+rVV10": {"on_each_member's_sign": {"agree": 2, "disagree": 0}, "on_each_pair's_order": {"agree": 1, "disagree": 0}, "mean_difference": 0.113, "mean_absolute_difference_as_percent_of_the_mean_size": 4.3, "mean_absolute_difference_in_changes_between_members_as_percent_of_their_mean_size": 15.2}, "PBEsol against r²SCAN+rVV10": {"on_each_member's_sign": {"agree": 2, "disagree": 0}, "on_each_pair's_order": {"agree": 0, "disagree": 0, "too_close_to_tell": 1}, "mean_difference": 0.333, "mean_absolute_difference_as_percent_of_the_mean_size": 12.6, "mean_absolute_difference_in_changes_between_members_as_percent_of_their_mean_size": 103.3}, "LDA against r²SCAN+rVV10": {"on_each_member's_sign": {"agree": 2, "disagree": 0}, "on_each_pair's_order": {"agree": 1, "disagree": 0}, "mean_difference": -0.0225, "mean_absolute_difference_as_percent_of_the_mean_size": 1.0, "mean_absolute_difference_in_changes_between_members_as_percent_of_their_mean_size": 57.6}, "one-shot HSE06 against r²SCAN+rVV10": {"on_each_member's_sign": {"agree": 2, "disagree": 0}, "on_each_pair's_order": {"agree": 0, "disagree": 0, "too_close_to_tell": 1}, "mean_difference": 0.318, "mean_absolute_difference_as_percent_of_the_mean_size": 12.0, "mean_absolute_difference_in_changes_between_members_as_percent_of_their_mean_size": 75.0}, "HSE06 against r²SCAN+rVV10": {"on_each_member's_sign": {"agree": 2, "disagree": 0}, "on_each_pair's_order": {"agree": 0, "disagree": 0, "too_close_to_tell": 1}, "mean_difference": 0.319, "mean_absolute_difference_as_percent_of_the_mean_size": 12.0, "mean_absolute_difference_in_changes_between_members_as_percent_of_their_mean_size": 77.2}}}, {"quantity": "the mean surface stress, in N/m", "methods_and_checks": ["Single points, in VASP unless another code is named, on r²SCAN+rVV10 structures that the learned potential PET-MAD searched, at 0 K with static nuclei. One-shot HSE06 is HSE06's energy and levels on r²SCAN+rVV10's orbitals, without self-consistency. It hasn't been checked against measurements. A search with twice the effort, from another seed, found a lower form, by over 0.02 J/m², in 3 of 34 films with an ending or moved ions that keep their phase. The largest gain was 0.09 J/m², or 8% of their mean surface energy. The records give the forms so found, but a film with no such start may have missed as much."], "members": [{"member": "n = 1", "note": "The bare film that its change counts from is only metastable, 0.44 J/m² over one that has left the phase, in r²SCAN+rVV10.", "r²SCAN+rVV10": -1.13}, {"member": "n = 2", "note": "It lies on another cut of the crystal than the one that breaks the fewest bonds, on which it ended higher or left its phase. Like films may lie on either cut, and a difference between them can be mainly due to that. The bare film that its change counts from lies on another cut of the crystal, so that change includes rearranging the film from one cut to the other. The bare film that its change counts from is only metastable, 0.44 J/m² over one that has left the phase, in r²SCAN+rVV10.", "r²SCAN+rVV10": -0.28}]}, {"quantity": "the polar shift in the film's middle, as a percentage of the crystal's", "methods_and_checks": ["Single points, in VASP unless another code is named, on r²SCAN+rVV10 structures that the learned potential PET-MAD searched, at 0 K with static nuclei. One-shot HSE06 is HSE06's energy and levels on r²SCAN+rVV10's orbitals, without self-consistency. It hasn't been checked against measurements. A search with twice the effort, from another seed, found a lower form, by over 0.02 J/m², in 3 of 34 films with an ending or moved ions that keep their phase. The largest gain was 0.09 J/m², or 8% of their mean surface energy. The records give the forms so found, but a film with no such start may have missed as much. With hydrogen on the faces, the levels depend on which of several nearly tied arrangements is lowest. In 33 of our first 94 watered films with several forms, those within 0.1 eV of each other differed by over 0.5 eV in the vacuum's step, and by up to 1.9 eV, or 30% of an ionisation energy."], "members": [{"member": "n = 1", "note": "The bare film that its change counts from is only metastable, 0.44 J/m² over one that has left the phase, in r²SCAN+rVV10.", "r²SCAN+rVV10": 103.0}, {"member": "n = 2", "note": "It lies on another cut of the crystal than the one that breaks the fewest bonds, on which it ended higher or left its phase. Like films may lie on either cut, and a difference between them can be mainly due to that. The bare film that its change counts from lies on another cut of the crystal, so that change includes rearranging the film from one cut to the other. The bare film that its change counts from is only metastable, 0.44 J/m² over one that has left the phase, in r²SCAN+rVV10.", "r²SCAN+rVV10": 98.0}]}]}